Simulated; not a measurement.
{"formula": "KYTeSe", "space_group": "R3m", "property": "spin–orbit splittings at the band edges", "method": {"name": "r²SCAN with spin–orbit coupling", "program": "dft", "known_error": "In our tests on 11 semiconductors with no atom heavier than tellurium, r²SCAN's split-off energies were typically 5% under the measured ones (in Carrier and Wei, arXiv:cond-mat/0403409), while its gaps are usually too narrow, and its spin splittings have had only one test against measurement (Sakano et al., arXiv:1205.3005)."}, "notes": ["The bands, and so the gap, were made self-consistent with spin–orbit coupling, with no atom moved.", "Coordinates of k are in the reciprocal axes of the conventional cell.", "The remaining notes are on the crystal's structure and ground state.", "The gap in r²SCAN+rVV10 is typically 20 to 30% too narrow, by our tests.", "With spin–orbit coupling a gap in r²SCAN+rVV10 is usually too narrow, so it needn't be nearer the real one than the gap without."], "caution": "Some of these results are doubtful; see the notes after them.", "structure": {"cell": {"a": 4.314, "c": 23.535}, "sites": [["K", "3a", 0, 0, 0], ["Y", "3a", 0, 0, 0.4894], ["Te", "3a", 0, 0, 0.2324], ["Se", "3a", 0, 0, 0.7592]], "relaxed_in": "r²SCAN+rVV10", "starting_structure": "a calculated one from the Open Quantum Materials Database"}, "values": {"r²SCAN_gap_without_the_coupling_eV": 1.72, "r²SCAN_gap_with_the_coupling_eV": 1.48, "valence_top_at": "Γ", "conduction_bottom_at": "zone-boundary point k = (0, 0.5, 1)", "valence_spin_splitting_meV": 0, "valence_spin_splitting_coefficient_α_eV_Å": "under 0.05", "conduction_spin_splitting_meV": 0, "conduction_spin_splitting_coefficient_α_eV_Å": "under 0.05"}, "ground_state": {"method": "r²SCAN+rVV10", "program": "dft", "energy_above_hull_meV_per_atom": 15, "magnetic_order": "none"}, "notes_on_the_results": {"notes": ["Without the coupling, the valence edge at Γ has three levels within 646 meV. With it, the second pair of levels there lies 336 meV lower than the first, and the third 1.08 eV lower. The closest fit to one threefold level has a split-off energy of 697 meV. That doesn't count as a value, since levels so far apart may be unrelated, and fit by chance.", "Without the coupling, the conduction edge isn't a threefold level that lies clear of the other bands, so it gets no split-off energy.", "Spins at the valence edge: the band's two branches lie within 1 meV of each other. Near Γ they have no splitting that is linear in k, or one with a coefficient under 0.05 eV Å.", "Spins at the conduction edge: the band's two branches lie within 1 meV of each other. Near the zone-boundary point k = (0, 0.5, 1) they have no splitting that is linear in k, or one with a coefficient under 0.05 eV Å. The fit gives about 0.048, which is too small to be resolved here."]}, "run_times": {"this_property": ["r²SCAN single point, 2 runs (4 atoms): 5 s (81 k-points) and 7 s (392 k-points) on 4 vCPUs (Intel Xeon).", "r²SCAN single point with band energies, 2 runs (4 atoms, 81 k-points): 7 s (bands at 8 k-points) and 9 s (bands at 50 k-points) on 4 vCPUs (Intel Xeon).", "r²SCAN+SOC single point with band energies (4 atoms, 81 k-points, with a search for the band edges over many further k-points): 9 s on 16 vCPUs (Intel Xeon).", "Together these used 4.3 vCPU-minutes."]}}